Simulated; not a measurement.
{"formula": "Li8CrS6", "space_group": "P6_3cm", "property": "band gap", "method": {"name": "HSE06, without phonons or spin–orbit coupling", "program": "dft", "known_error": "In our tests on 44 magnetic insulators of 3d metals, HSE06 missed the measured gap, mostly an edge of absorption, by 0.7 eV on average, and was usually too wide."}, "notes": ["HSE06 can open a false gap in a magnetic chalcogenide, pnictide or intermetallic compound of V, Cr, Fe, Co or Ni that is really a metal, or make a real gap far too wide: in one of our tests three times the measured one.", "The remaining notes are on the crystal's structure and ground state.", "r²SCAN can choose the wrong magnetic order, or give one to a crystal that really has none."], "caution": "The crystal's structure or ground state is in some doubt; see the notes after the results.", "structure": {"cell": {"a": 6.828, "c": 13.244}, "sites": [["Li", "4b", "1/3", "2/3", 0], ["Li", "6c", 0.3176, 0, 0.138], ["Li", "6c", 0.3749, 0, 0.7725], ["Cr", "2a", 0, 0, 0.4044], ["S", "2a", 0, 0, 0.2362], ["S", "4b", "1/3", "2/3", 0.1865], ["S", "6c", 0.3044, 0, 0.9526]], "relaxed_in": "r²SCAN", "starting_structure": "a calculated one from the Materials Project"}, "values": {"band_gap_eV": 2.32, "gap_type": "direct", "valence_top_at": "M", "conduction_bottom_at": "M", "least_direct_gap_eV": 2.32}, "ground_state": {"method": "r²SCAN", "program": "dft", "energy_above_hull_meV_per_atom": 75, "band_gap_eV": 1.36, "magnetic_order": "ferromagnetic", "kind_of_order_is_decided_in_this_method": false}, "notes_on_the_results": {"notes": ["Both edges belong to the majority spin.", "The remaining notes are on the crystal's structure and ground state.", "The magnetic order is undecided, since the lowest states are too close to rank with confidence.", "The gap depends on the order: in r²SCAN and on the same k-points, another state, with opposed spins and no net moment, has a gap that is 0.06 eV wider."]}, "run_times": {"this_property": ["HSE06 single point with band energies (30 atoms, 18 k-points, bands at 3 k-points, spin-polarised): 2.2 min on 16 vCPUs (Intel Xeon)."]}}